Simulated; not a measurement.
{"material": "Al₃Sc(111) on Al₂O₃(0001) (corundum structure)", "family": "metal films on oxides and halides", "design": {"metal": "Al3Sc(111)", "substrate": "Al2O3(0001)"}, "interface": "Al₃Sc(111) on Al₂O₃(0001) (corundum structure)", "metal_structure": "L1₂", "model": "A clean film on a clean face, at 0 K. It is strained to a common cell with at least six of its atoms to a layer, and never to a smaller one or a multiple of that, even where the two lattices match, so it usually meets the face at many different sites. The work of adhesion is the work to part them, or twice the metal's surface energy if that is less. The contact angle follows from it by the Young–Dupré equation.", "method": "r²SCAN+rVV10 with PAW at 450 eV, in the DFT code. The learned potential PET-MAD searched for the face's reconstruction and the film's placing, and DFT relaxed the lowest that it found, with the ceramic's lower half held and the film's outer layers rigid. There is no dipole correction. Each material's crystal and surface energy, and an insulator's band edges, were calculated once beforehand, and aren't among this design's timed runs.", "check_against_measurements": {"summary": "The work of adhesion was compared with published wetting, mostly read at second hand (Harding 1970, Ogino 1973, Li 1992, Gladkikh 2015, and others). Nearly all is of liquid drops, whose works were divided by 0.78, the median ratio of the liquids' measured tensions to the calculated surface energies. On 46 pairs, changes were 0.73 J/m² off, against 0.84 for predicting none, but changes of substrate alone were no better than predicting none, and Fe, Co and Ni on silica came out about 1 J/m² too low. So the least change is supported only for a change of metal. A single contact angle, fitted to all pairs, does better, at 0.60. Pairs that reacted in the laboratory were left out, though some are allowed here, such as Ti on MgO. The angle was not scored, and the height and the barrier are unchecked. Three pairs that were found later, on Y₂O₃ and BaTiO₃, were missed by 0.4 to 0.6 J/m², and leave those figures nearly as they are. Only 16 of the listed crystals were compared, so the rest are unchecked, as are films of Sb, Bi and compounds.", "properties": {"work of adhesion": {"bar": "missed, with an error in a change of 0.73 J/m² where at most 0.45 was allowed, and 73% of signs right where 80% were needed", "least_change_taken_as_resolved": "0.8 J/m²"}}, "failed": {"a work of adhesion's change between two substrates": "an error in a change of 0.68 J/m², against a bar of 0.45 and 0.60 for predicting no change"}}, "known_limit": "The work to part is the strained film's, while the metal's surface energy is the unstrained one. The contact angle, the cap on the work of adhesion and any interface energy therefore mix the two, and may be biased where the strain changes the film's area by over 5%, as it does in this cell. The size of that bias wasn't calculated.", "warnings": ["The film is perfectly ordered, and none of its elements is let gather at a face. Its contact angle is only formal."], "work_of_adhesion_J_per_m2": 1.14, "work_to_part_J_per_m2": 1.14, "work_to_part_before_sides_relax_J_per_m2": 1.82, "work_to_part_by_PET_MAD_J_per_m2": 0.93, "given_back_as_sides_relax_J_per_m2": {"film": 0.25, "ceramic": 0.43}, "contact_angle_degrees": 104, "metal_surface_energy_J_per_m2": 1.5, "ceramic_surface_energy_mean_of_both_faces_J_per_m2": 2.13, "first_layer_above_highest_ceramic_atom_angstrom": 2.21, "first_layer_to_nearest_ceramic_atom": {"Al–Al": {"least_angstrom": 2.63, "mean_angstrom": 2.76, "film_atoms": 9, "film_atoms_near_the_least": 8, "near_means_within_angstrom": 0.35}, "Al–O": {"least_angstrom": 1.96, "mean_angstrom": 2.7, "film_atoms": 9, "film_atoms_near_the_least": 2, "near_means_within_angstrom": 0.35}, "Sc–Al": {"least_angstrom": 2.86, "mean_angstrom": 2.9, "film_atoms": 3, "film_atoms_near_the_least": 3, "near_means_within_angstrom": 0.35}, "Sc–O": {"least_angstrom": 2.33, "mean_angstrom": 2.78, "film_atoms": 3, "film_atoms_near_the_least": 1, "near_means_within_angstrom": 0.35}}, "in_the_top_angstrom_of_a_cell_of_the_bare_face": "1 Al and 3 O", "area_angstrom2": 78.2, "film_principal_strains": [-0.0489, -0.0489], "angle_as_laid_between_film_shortest_in_plane_bond_and_face_shortest_repeat_degrees": 30.0, "k_mesh": [3, 3, 1], "electron_barrier_with_HSE06_edges_eV": 4.65, "ceramic_HSE06_gap_on_its_mesh_eV": 8.16, "barrier_range_over_the_middle_atoms_eV": 0.29, "barrier_definition": "The bulk's HSE06 conduction edge, lined up on the electrostatic potential at the slab's middle atoms, less the slab's r²SCAN+rVV10 Fermi level. The range is the span of those atoms' line-ups. That span is between single sites of a thin, relaxed slab, and isn't the mean's error. In 173 test designs the innermost atoms alone moved the mean by at most about 0.25 eV.", "bulk_HSE06_and_r2SCAN_edges_seconds_on_16_CPUs": 27, "crystals": ["Al₃Sc is indexed in Pm-3m, with a = 4.079 Å, as DFT relaxed it. It started from the Materials Project's entry mp-2121, which PET-MAD relaxed first."], "structure_relaxed_by_PET_MAD": {"cell_angstrom": [[9.504, 0.0, 0.0], [-4.752, 8.231, 0.0], [0.0, 0.0, 27.62]], "elements": ["Al", "Al", "Al", "Al", "O", "O", "O", "O", "O", "O", "O", "O", "O", "O", "O", "O", "Al", "Al", "Al", "Al", "Al", "Al", "Al", "Al", "O", "O", "O", "O", "O", "O", "O", "O", "O", "O", "O", "O", "Al", "Al", "Al", "Al", "Al", "Al", "Al", "Al", "O", "O", "O", "O", "O", "O", "O", "O", "O", "O", "O", "O", "Al", "Al", "Al", "Al", "Al", "Al", "Al", "Al", "O", "O", "O", "O", "O", "O", "O", "O", "O", "O", "O", "O", "Al", "Al", "Al", "Al", "Al", "Al", "Al", "Al", "Al", "Al", "Al", "Al", "Al", "Sc", "Sc", "Sc", "Al", "Al", "Al", "Al", "Al", "Al", "Al", "Al", "Al", "Sc", "Sc", "Sc", "Al", "Al", "Al", "Al", "Al", "Al", "Al", "Al", "Al", "Sc", "Sc", "Sc", "Al", "Al", "Al", "Al", "Al", "Al", "Al", "Al", "Al", "Sc", "Sc", "Sc"], "positions_angstrom": [[-0.002, 2.741, 5.5], [-2.378, 6.857, 5.5], [4.75, 2.741, 5.5], [2.374, 6.857, 5.5], [3.876, 1.307, 5.658], [1.5, 5.422, 5.658], [8.628, 1.307, 5.658], [6.252, 5.422, 5.658], [1.678, 2.702, 5.659], [-0.698, 6.817, 5.659], [6.43, 2.702, 5.659], [4.054, 6.817, 5.659], [1.569, 0.101, 5.658], [-0.807, 4.216, 5.658], [6.321, 0.101, 5.658], [3.945, 4.216, 5.658], [4.75, 8.229, 6.536], [7.127, 4.114, 6.536], [-0.002, 8.229, 6.536], [2.374, 4.114, 6.536], [2.375, 1.37, 6.803], [-0.002, 5.486, 6.803], [7.127, 1.37, 6.803], [4.751, 5.486, 6.803], [-1.479, 8.226, 7.804], [0.897, 4.111, 7.804], [3.273, 8.226, 7.804], [5.649, 4.111, 7.804], [-1.635, 2.836, 7.804], [-4.011, 6.952, 7.804], [3.118, 2.836, 7.804], [0.742, 6.952, 7.804], [0.735, 1.281, 7.804], [-1.641, 5.396, 7.804], [5.487, 1.281, 7.804], [3.111, 5.396, 7.804], [-0.0, 2.744, 8.661], [-2.376, 6.859, 8.661], [4.752, 2.744, 8.661], [2.376, 6.859, 8.661], [0.003, 0.005, 9.146], [-2.383, 4.118, 9.144], [4.748, 0.001, 9.144], [2.376, 4.11, 9.134], [1.46, 2.742, 9.985], [-0.913, 6.853, 10.016], [6.222, 2.729, 10.013], [3.841, 6.852, 9.982], [-0.756, 4.04, 10.007], [-3.101, 8.152, 9.991], [4.014, 4.033, 9.977], [1.631, 8.161, 9.994], [-0.737, 1.488, 9.988], [-3.098, 5.586, 10.011], [4.023, 1.459, 10.022], [1.656, 5.589, 9.977], [2.354, 1.387, 10.996], [0.034, 5.488, 10.927], [7.157, 1.378, 10.952], [4.745, 5.509, 10.97], [-0.007, 2.752, 11.264], [-2.401, 6.892, 11.256], [4.717, 2.76, 11.233], [2.387, 6.873, 11.243], [0.846, 1.44, 12.177], [-1.544, 5.597, 12.299], [5.592, 1.481, 12.291], [3.23, 5.593, 12.237], [3.06, 0.054, 12.197], [0.688, 4.184, 12.095], [7.822, 0.07, 12.088], [5.409, 4.174, 12.092], [3.15, 2.673, 12.101], [0.797, 6.754, 12.068], [7.926, 2.667, 12.176], [5.522, 6.796, 12.092], [4.718, 8.231, 12.632], [7.048, 4.096, 12.57], [-0.013, 8.172, 12.564], [2.346, 4.124, 12.578], [-1.379, 5.767, 14.275], [7.999, 0.273, 15.006], [3.302, 2.98, 14.904], [5.762, 4.389, 14.956], [0.928, 7.183, 14.944], [0.937, 1.618, 14.825], [-3.75, 7.057, 14.999], [5.715, 1.664, 14.282], [0.934, 4.348, 14.921], [-1.439, 2.979, 15.049], [3.334, 5.754, 14.762], [3.302, 0.245, 15.049], [0.159, 2.998, 17.358], [4.881, 5.732, 17.332], [4.912, 0.235, 17.352], [7.273, 1.603, 17.385], [2.527, 4.371, 17.278], [-2.244, 7.098, 17.384], [-2.247, 4.371, 17.352], [2.529, 7.092, 17.328], [2.522, 1.637, 17.354], [0.152, 0.26, 17.415], [4.911, 2.971, 17.34], [0.122, 5.739, 17.342], [6.481, 2.987, 19.764], [1.729, 5.731, 19.764], [1.729, 0.244, 19.764], [-0.647, 4.359, 19.764], [4.105, 7.103, 19.764], [4.105, 1.616, 19.764], [-0.647, 1.616, 19.764], [4.105, 4.359, 19.764], [-0.647, 7.103, 19.764], [-3.023, 5.731, 19.764], [6.481, 0.244, 19.764], [1.729, 2.987, 19.764], [-1.439, 5.731, 22.12], [8.065, 0.244, 22.12], [3.313, 2.987, 22.12], [5.689, 4.359, 22.12], [0.937, 7.103, 22.12], [0.937, 1.616, 22.12], [-3.815, 7.103, 22.12], [5.689, 1.616, 22.12], [0.937, 4.359, 22.12], [-1.439, 2.987, 22.12], [3.313, 5.731, 22.12], [3.313, 0.244, 22.12]]}, "structure_relaxed_by_DFT": {"cell_angstrom": [[9.504, 0.0, 0.0], [-4.752, 8.231, 0.0], [0.0, 0.0, 27.62]], "elements": ["Al", "Al", "Al", "Al", "O", "O", "O", "O", "O", "O", "O", "O", "O", "O", "O", "O", "Al", "Al", "Al", "Al", "Al", "Al", "Al", "Al", "O", "O", "O", "O", "O", "O", "O", "O", "O", "O", "O", "O", "Al", "Al", "Al", "Al", "Al", "Al", "Al", "Al", "O", "O", "O", "O", "O", "O", "O", "O", "O", "O", "O", "O", "Al", "Al", "Al", "Al", "Al", "Al", "Al", "Al", "O", "O", "O", "O", "O", "O", "O", "O", "O", "O", "O", "O", "Al", "Al", "Al", "Al", "Al", "Al", "Al", "Al", "Al", "Al", "Al", "Al", "Al", "Sc", "Sc", "Sc", "Al", "Al", "Al", "Al", "Al", "Al", "Al", "Al", "Al", "Sc", "Sc", "Sc", "Al", "Al", "Al", "Al", "Al", "Al", "Al", "Al", "Al", "Sc", "Sc", "Sc", "Al", "Al", "Al", "Al", "Al", "Al", "Al", "Al", "Al", "Sc", "Sc", "Sc"], "positions_angstrom": [[-0.002, 2.741, 5.5], [-2.378, 6.857, 5.5], [4.75, 2.741, 5.5], [2.374, 6.857, 5.5], [3.876, 1.307, 5.658], [1.5, 5.422, 5.658], [8.628, 1.307, 5.658], [6.252, 5.422, 5.658], [1.678, 2.702, 5.659], [-0.698, 6.817, 5.659], [6.43, 2.702, 5.659], [4.054, 6.817, 5.659], [1.569, 0.101, 5.658], [-0.807, 4.216, 5.658], [6.321, 0.101, 5.658], [3.945, 4.216, 5.658], [4.75, 8.229, 6.536], [7.127, 4.114, 6.536], [-0.002, 8.229, 6.536], [2.374, 4.114, 6.536], [2.375, 1.37, 6.803], [-0.002, 5.486, 6.803], [7.127, 1.37, 6.803], [4.751, 5.486, 6.803], [-1.479, 8.226, 7.804], [0.897, 4.111, 7.804], [3.273, 8.226, 7.804], [5.649, 4.111, 7.804], [-1.635, 2.836, 7.804], [-4.011, 6.952, 7.804], [3.118, 2.836, 7.804], [0.742, 6.952, 7.804], [0.735, 1.281, 7.804], [-1.641, 5.396, 7.804], [5.487, 1.281, 7.804], [3.111, 5.396, 7.804], [0.0, 2.744, 8.661], [-2.376, 6.859, 8.661], [4.752, 2.744, 8.661], [2.376, 6.859, 8.661], [0.0, 0.003, 9.135], [-2.383, 4.114, 9.13], [4.747, 0.0, 9.132], [2.374, 4.109, 9.122], [1.456, 2.739, 9.97], [-0.916, 6.846, 10.0], [6.213, 2.727, 10.0], [3.834, 6.843, 9.984], [-0.756, 4.04, 9.99], [-3.102, 8.146, 9.971], [4.008, 4.04, 9.975], [1.629, 8.156, 9.984], [-0.744, 1.486, 9.967], [-3.098, 5.582, 10.0], [4.023, 1.462, 10.007], [1.662, 5.584, 9.982], [2.349, 1.378, 10.977], [0.025, 5.487, 10.914], [7.153, 1.376, 10.938], [4.754, 5.505, 10.956], [-0.016, 2.745, 11.244], [-2.404, 6.889, 11.243], [4.715, 2.757, 11.222], [2.378, 6.871, 11.245], [0.835, 1.421, 12.135], [-1.554, 5.586, 12.294], [5.589, 1.469, 12.287], [3.211, 5.589, 12.306], [3.068, 0.055, 12.152], [0.684, 4.179, 12.067], [7.829, 0.069, 12.067], [5.414, 4.174, 12.075], [3.14, 2.675, 12.07], [0.779, 6.764, 12.049], [7.909, 2.674, 12.131], [5.511, 6.799, 12.063], [4.716, 8.23, 12.634], [7.042, 4.083, 12.596], [-0.028, 8.168, 12.592], [2.321, 4.095, 12.572], [-1.353, 5.825, 14.225], [8.048, 0.306, 15.013], [3.319, 2.984, 14.92], [5.794, 4.405, 14.994], [0.938, 7.208, 14.981], [0.962, 1.645, 14.918], [-3.734, 7.112, 15.01], [5.765, 1.71, 14.234], [0.944, 4.363, 14.939], [-1.42, 3.011, 15.121], [3.365, 5.793, 14.625], [3.332, 0.267, 15.122], [0.19, 3.022, 17.414], [4.902, 5.766, 17.362], [4.938, 0.261, 17.401], [7.29, 1.616, 17.44], [2.547, 4.395, 17.312], [-2.231, 7.114, 17.44], [-2.228, 4.397, 17.405], [2.557, 7.118, 17.362], [2.537, 1.668, 17.413], [0.173, 0.282, 17.487], [4.929, 3.0, 17.394], [0.147, 5.761, 17.392], [6.496, 3.006, 19.816], [1.744, 5.749, 19.816], [1.744, 0.262, 19.816], [-0.632, 4.377, 19.816], [4.12, 7.121, 19.816], [4.12, 1.634, 19.816], [-0.632, 1.634, 19.816], [4.12, 4.377, 19.816], [-0.632, 7.121, 19.816], [-3.008, 5.749, 19.816], [6.496, 0.262, 19.816], [1.744, 3.006, 19.816], [-1.424, 5.749, 22.171], [8.08, 0.262, 22.171], [3.328, 3.006, 22.171], [5.704, 4.377, 22.171], [0.952, 7.121, 22.171], [0.952, 1.634, 22.171], [-3.8, 7.121, 22.171], [5.704, 1.634, 22.171], [0.952, 4.377, 22.171], [-1.424, 3.006, 22.171], [3.328, 5.749, 22.171], [3.328, 0.262, 22.171]]}, "notes_on_the_results": {"warnings": ["The ceramic's top, from which the height is taken, is at its highest Al, and 0.35 Å above the bare face's. Of the atoms in its outer 1 Å, 4 of 4 Al have risen by 0.29 to 0.35 Å and 3 of 12 O have risen by 0.15 to 0.17 Å. The rest have kept their heights within 0.1 Å."]}, "run_times": ["search of a film's placings with PET-MAD (128 atoms): 123 s on 16 vCPUs (AMD EPYC).", "r²SCAN+rVV10 relaxation of a slab, 5 runs (48 to 128 atoms): 61 to 482 s each on 16 vCPUs (AMD EPYC, Intel Xeon).", "r²SCAN+rVV10 levels of a slab (128 atoms): 69 s on 16 vCPUs (AMD EPYC)."]}